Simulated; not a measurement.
{"formula": "HgRh2Se4", "space_group": "Fd-3m", "property": "point defect", "of": {"defect": "Tb on Hg's site"}, "method": {"name": "r²SCAN supercell at one k-point, searched from several starting structures in PBEsol, corrected for its size, and set against HSE06's band edges, with the 4f electrons of Tb held in the core, as many as Tb³⁺ has", "program": "VASP 6.6.1, with our DFT code for the band edges and the permittivity, and pydefect 0.10.1 for the correction", "known_error": "This sort of defect wasn't checked systematically, but donors' levels deeper than 0.1 eV were 0.4 eV from measured ones on average, and anion vacancies' 0.6 eV; any level at which the 4f shell of Tb gains or loses an electron is missing, and so is any charge that needs one; formation energies were 0.5 eV off for Schottky and Frenkel pairs, nearly all in halides, and a like calculation of neutral oxygen vacancies was 0.8 eV off."}, "notes": ["Only the nearest neighbours are listed, so longer bonds may be left out."], "caution": "Some of these results are doubtful; see the notes after them.", "values": {"host_band_gap_eV": 0.95, "stable_charges": [1, 0], "further_charges_may_be_stable": true, "transition_levels": [{"charges": "+1/0", "above_valence_band_eV": 0.94, "below_conduction_band_eV": 0.01, "kind": "shallow donor"}], "formation_energy_with_fermi_level_at_valence_band_top_eV": {"+1": 0.9, "0": 1.84}, "formation_energy_with_fermi_level_in_mid_gap_eV": 1.38, "growth_for_these_energies": {"favours_the_defect": "most", "chemical_potentials_from_elements_at_0_K_eV": {"Tb": -4.55, "Hg": 0.0}, "in_equilibrium_with": ["elemental Hg", "solid HgRh₄Se₈ (structure by analogy)", "solid RhHg₄ from OQMD", "solid Tb₂Se₃ (structure by analogy)"]}}, "structure": {"origin_choice": 2, "cell": {"a": 10.717}, "sites": [["Hg", "8a", 0.125, 0.125, 0.125], ["Rh", "16d", 0.5, 0.5, 0.5], ["Se", "32e", 0.268, 0.268, 0.268]], "relaxed_in": "r²SCAN", "starting_structure": "a calculated one, made by putting other elements into a structure from the Materials Project or the Crystallography Open Database and relaxing it with the learned potential PET-OMat"}, "ground_state": {"method": "r²SCAN", "program": "our DFT code", "energy_above_hull_meV_per_atom": 2, "magnetic_order": "none"}, "notes_on_the_results": {"notes": ["Charges from +1 to −1 were calculated, in a supercell of 56 atoms whose images lie 10.7 Å apart. There, at one mean-value k-point, away from Γ, VASP relaxed ten defect structures with PBEsol, and then, with r²SCAN, the best at each charge that the defect held. A relaxation stops, often at its first step in the second functional, once it is predicted to gain under 4 meV more in the first or 8 meV in the second, and that gain is counted. One that runs out of steps may have up to 50 meV left. The size correction (after Kumagai and Oba) uses a static permittivity of 19.0, from our DFT code's perturbation theory with r²SCAN. That functional gives this crystal a direct gap of only 0.50 eV, so the permittivity is a rough one, from a coarse k-mesh that avoids the points of high symmetry.", "Aligned by the mean electrostatic potential, HSE06's valence-band top lies 0.28 eV below r²SCAN's, and its conduction-band bottom 0.26 eV above r²SCAN's, whose gap is 0.40 eV with the supercell's settings. These values leave out spin–orbit coupling, which narrows the ground state's gap by 0.09 eV. Unless it is said below, a deep level stays put while those edges move, so its depth changes by that edge's shift.", "The level (+1/0) is shallow: no deeper state of its electron was found by a search that began in PBEsol, and a hydrogen-like model with a calculated band mass of 0.3 free-electron masses binds it by roughly 0.011 eV.", "At a charge of +1, it has 4 Se at 2.70 Å, where Hg had 4 Se at 2.65 Å.", "These energies put the crystal 2 meV per atom above its competing phases of other formulas, which is within the functional's error, so it is taken as level with them, which narrows the chemical potentials' range or fixes them.", "The 4f electrons of Tb are held in the core, so any band edge, level or trapping that they would bring is left out. This method can miss carriers that trap themselves on low-spin Co in its oxides, so it may miss one on Rh here, and a shallow level may in truth be deep. At a charge of −1 the extra electrons spread widely from each of the search's usual starting structures that settled in PBEsol, whose conduction band lies too low. So four distorted starting structures were relaxed again at a k-point where that band lies 0.13 eV higher. None gave a settled structure with those electrons localised in the gap. A DX centre isn't ruled out.", "The remaining notes are on the crystal's structure and ground state.", "In r²SCAN, a gap as narrow as this crystal's is often half the real one, or less."]}, "run_times": {"this_property": ["Our DFT code, r²SCAN single point (14 atoms, 3×3×3 k-mesh): 9 s on 4 vCPUs (Intel Xeon).", "Our DFT code, HSE06 single point with band energies (14 atoms, 4×4×4 k-mesh, bands at 2 k-points): 2.0 min on 16 vCPUs (Intel Xeon).", "Our DFT code, HSE06 single point (14 atoms, 4×4×4 k-mesh): 22 s on 16 vCPUs (AMD EPYC).", "Our DFT code, r²SCAN single point with band energies (14 atoms, 4×4×4 k-mesh, bands at 4 k-points): 17 s on 4 vCPUs (Intel Xeon).", "Our DFT code, r²SCAN DFPT permittivity and Born charges with their ground state (14 atoms, 3×3×3 k-mesh): 8.6 min on 4 vCPUs (Intel Xeon).", "Our DFT code, r²SCAN DFPT Γ-point phonons with their ground state (14 atoms, 3×3×3 k-mesh): 14 min on 16 vCPUs (Intel Xeon).", "pydefect, finite-size charge corrections, 9 runs: 2 to 3 s each on 4 vCPUs (Intel Xeon), summing to 20 s.", "Its runs, timed or not, include those on the perfect crystal, and any on an element, but not those behind its hull of competing phases."]}}